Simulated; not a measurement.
{"material": "amorphous Sb₂₄Ge₁₈S₅₈", "family": "selector and phase-change alloys", "design": {"base": "S", "second": "Sb", "second_percent": 24, "third": "Ge", "third_percent": 18, "fourth": null, "fourth_percent": 0}, "nominal_atomic_percent": {"Ge": 18.0, "S": 58.0, "Sb": 24.0}, "method": "One cell of this glass, which learned potentials quenched from the melt and DFT then relaxed. One cell's values scatter about the glass's. The melts were cooled under a load, which was chosen to bring six trial glasses near their measured densities. So fast a quench leaves more disorder than a real glass has, and the composition may really crystallise or unmix. VASP then calculated the cells in r²SCAN+rVV10 at one k-point, without spin. A learned potential proposes how the ions follow a strain or a field, and directions in which it slides are pinned. That can leave one cell's modulus a fifth too high. The moduli are Voigt's averages, an upper bound. Neighbours are counted within 0.4 Å of the sum of their covalent radii but not across four-membered rings, and their means are over the atoms. The mean bond length averages each kind of bond's median. The formation energy is from the elements' crystals and molecules, with no correction. The electrons' responses are plain r²SCAN's. The spectrum is of independent electrons on a finer mesh, with the empty bands raised by HSE06's shift. Tauc's line is fitted where α is 100,000 to 400,000 per cm. The index is at 1550 nm, from that spectrum alone. The index leaves out the defects' absorption, below the Tauc gap or under 0.25 eV in r²SCAN. A nearly gapless cell's index can be a fifth from the others'.", "check_against_measurements": {"summary": "Against measurements on chalcogenide films and glasses, this method's mean error, and its root-mean-square error in a change, were: density 3% low and 4% (32 cases, and 1 with no value); Young's modulus 14% low and 20% (32 cases); index 7% high and 11% (18 cases); dielectric constant κ 4% high and 24% (8 cases, and 2 with no value); Tauc gap 22% low and 29% (27 cases). Over amorphous materials of all sorts, they were 1% high and 2% for 50 bond lengths, and 1% high and 13% for 53 coordination numbers. Between like materials the Tauc gap did no better than predicting no change. There were too few cases to judge dielectric constant κ. No formation energy or thermal conductivity was compared.", "properties": {"density": {"bar": "met", "least_change_taken_as_resolved": "10%"}, "Young's modulus": {"bar": "missed, with an error in a change of 20%, against a bar of 13% and 44% for predicting no change", "least_change_taken_as_resolved": "22%"}, "refractive index": {"bar": "missed, with an error in a change of 11%, against a bar of 3.5% and 22% for predicting no change", "least_change_taken_as_resolved": "13%"}, "mean bond length": {"bar": "missed, with an error in a change of 2.7% among films, against a bar of 2% and 22% for predicting no change", "least_change_taken_as_resolved": "4%"}, "mean coordination number": {"bar": "missed, with an error in a change of 13% (15% among films), against a bar of 10% and 69% for predicting no change", "least_change_taken_as_resolved": "17%"}}, "failed": {"Tauc gap, between like materials": "an error in a change of 29%, against a bar of 9% and 24% for predicting no change"}}, "atoms_in_the_cell": {"Ge": 18, "S": 58, "Sb": 24}, "density_g_per_cm3": 3.679, "youngs_modulus_gpa": 21.071, "mean_coordination": 2.58, "mean_bond_length_angstrom": 2.401, "formation_energy_ev_per_atom": -0.214, "static_dielectric_constant": 12.746, "refractive_index": 2.666, "tauc_gap_ev": 1.443, "bulk_modulus_gpa": 14.424, "shear_modulus_gpa": 8.385, "electronic_dielectric_constant": 6.881, "hse06_gap_between_levels_at_gamma_ev": 1.502, "failures": [], "structure_from_the_learned_potential": {"cubic_cell_side_angstrom": 13.895, "positions_angstrom": {"Ge": [[4.25, 6.647, 10.688], [13.228, 5.64, 6.768], [10.699, 11.434, 11.32], [3.322, 8.894, 8.481], [13.445, 8.849, 2.095], [12.481, 0.459, 6.77], [6.047, 0.588, 2.612], [3.82, 0.509, 5.335], [6.114, 12.973, 11.819], [12.552, 9.561, 12.663], [11.619, 13.766, 4.499], [2.358, 7.977, 11.507], [3.03, 7.958, 2.642], [6.925, 7.453, 8.057], [5.225, 9.661, 11.316], [10.735, 4.826, 12.992], [13.105, 1.28, 1.521], [10.354, 3.554, 7.002]], "S": [[4.205, 4.466, 11.063], [7.021, 1.852, 7.722], [0.36, 9.837, 0.217], [12.53, 12.495, 8.001], [12.899, 11.046, 11.025], [10.56, 1.396, 7.616], [1.407, 8.57, 9.575], [6.806, 10.896, 12.297], [4.968, 10.275, 9.186], [1.455, 5.062, 6.549], [12.347, 2.512, 10.319], [12.098, 2.078, 13.64], [9.718, 7.419, 7.993], [4.431, 1.958, 1.993], [2.296, 13.49, 3.977], [9.057, 12.115, 7.044], [0.881, 7.269, 2.842], [6.304, 9.121, 3.094], [6.582, 4.414, 13.881], [4.254, 6.816, 8.408], [13.333, 10.361, 3.711], [2.87, 10.174, 2.856], [9.775, 8.875, 4.219], [9.494, 10.275, 9.896], [7.348, 5.158, 8.562], [1.168, 2.359, 1.774], [1.635, 1.359, 11.349], [9.776, 4.67, 1.466], [0.552, 1.425, 7.402], [9.451, 3.081, 12.092], [5.967, 0.4, 4.808], [9.211, 6.606, 12.491], [4.012, 12.96, 6.998], [1.749, 12.003, 9.434], [0.878, 4.44, 12.465], [3.975, 7.435, 0.689], [12.811, 5.647, 8.942], [3.295, 9.811, 12.389], [13.616, 13.039, 1.239], [5.639, 12.408, 1.669], [6.913, 6.986, 5.763], [2.751, 9.608, 6.494], [10.234, 13.589, 11.326], [6.94, 13.523, 9.876], [6.68, 0.664, 13.269], [8.823, 3.646, 5.363], [3.774, 6.443, 3.996], [6.128, 7.607, 11.453], [3.507, 2.621, 5.898], [8.033, 1.477, 2.37], [3.91, 13.091, 12.01], [12.649, 7.53, 5.787], [8.576, 11.892, 3.769], [12.654, 7.517, 11.82], [11.529, 7.94, 1.46], [11.688, 1.726, 3.17], [10.566, 10.356, 13.316], [12.158, 3.986, 5.68]], "Sb": [[2.59, 0.359, 1.61], [0.757, 3.256, 10.055], [1.766, 11.907, 7.013], [8.918, 0.337, 0.343], [3.187, 3.737, 13.271], [10.321, 5.294, 9.142], [1.093, 2.884, 5.444], [4.97, 11.009, 3.796], [7.569, 9.286, 5.224], [6.004, 1.931, 9.951], [10.399, 6.648, 5.006], [3.177, 0.107, 9.833], [0.687, 6.858, 13.241], [11.158, 11.03, 6.488], [4.53, 5.276, 1.754], [12.618, 0.533, 11.771], [11.83, 11.905, 2.592], [11.361, 9.115, 8.747], [11.759, 5.729, 2.555], [8.001, 6.319, 0.66], [8.099, 11.569, 1.422], [9.059, 0.0, 5.322], [6.678, 3.969, 6.53], [7.407, 4.184, 11.471]]}}, "structure_relaxed_by_dft": {"cubic_cell_side_angstrom": 14.007, "positions_angstrom": {"Ge": [[4.397, 6.859, 10.769], [13.026, 5.396, 6.613], [10.778, 11.343, 11.48], [3.312, 9.196, 8.674], [13.545, 8.859, 2.121], [12.309, 1.11, 7.783], [6.1, 0.57, 2.591], [3.858, 0.452, 5.235], [6.295, 13.193, 11.929], [12.714, 9.448, 12.74], [12.194, 13.926, 4.593], [2.541, 8.132, 11.734], [3.128, 7.956, 2.587], [6.943, 7.755, 8.103], [5.389, 9.872, 11.451], [10.98, 4.798, 12.938], [13.177, 1.203, 1.408], [9.957, 3.618, 6.979]], "S": [[4.329, 4.657, 11.061], [6.19, 2.12, 7.848], [0.325, 9.883, 0.24], [12.418, 12.927, 8.585], [12.962, 10.938, 11.067], [9.928, 1.522, 7.778], [1.476, 8.778, 9.866], [7.039, 11.11, 12.347], [4.992, 10.556, 9.349], [1.167, 4.87, 6.348], [12.433, 2.077, 10.151], [12.517, 2.083, 13.477], [9.768, 7.628, 7.818], [4.428, 1.859, 1.924], [2.481, 13.278, 3.923], [9.227, 12.237, 7.011], [0.972, 7.349, 2.917], [6.449, 9.221, 2.988], [6.76, 4.398, 13.938], [4.282, 7.131, 8.488], [13.25, 10.407, 3.673], [2.969, 10.167, 2.796], [9.839, 8.892, 4.124], [9.54, 10.338, 9.948], [7.204, 5.42, 8.647], [1.104, 2.221, 2.001], [1.727, 1.442, 11.503], [10.082, 4.457, 1.322], [1.478, 1.496, 8.069], [9.617, 3.079, 12.056], [6.029, 0.334, 4.804], [9.432, 6.643, 12.666], [3.98, 13.208, 7.073], [1.807, 12.2, 9.691], [1.078, 4.549, 12.715], [4.132, 7.412, 0.644], [12.651, 5.479, 8.794], [3.503, 9.96, 12.628], [13.621, 13.053, 1.092], [5.809, 12.524, 1.596], [6.831, 7.245, 5.82], [2.597, 9.895, 6.72], [10.377, 13.511, 11.727], [7.023, 13.845, 9.963], [6.903, 0.75, 13.39], [8.336, 3.719, 5.435], [3.911, 6.38, 3.89], [6.304, 7.812, 11.49], [3.357, 2.608, 5.257], [8.036, 1.58, 2.424], [4.098, 13.242, 12.262], [12.58, 7.317, 5.604], [8.643, 12.007, 3.806], [12.999, 7.407, 11.909], [11.746, 7.751, 1.397], [11.565, 1.522, 2.873], [10.677, 10.107, 13.376], [11.792, 3.792, 5.611]], "Sb": [[2.538, 0.265, 1.627], [0.764, 3.032, 9.893], [1.714, 12.226, 7.271], [9.123, 0.479, 0.478], [3.355, 3.77, 13.236], [10.14, 5.463, 9.012], [0.966, 2.478, 5.83], [5.068, 11.087, 3.67], [7.677, 9.457, 5.144], [5.984, 2.1, 10.29], [10.239, 6.626, 4.928], [3.338, 0.129, 10.065], [0.888, 6.906, 13.455], [11.506, 11.459, 6.82], [4.67, 5.23, 1.694], [12.83, 0.234, 11.857], [11.792, 12.082, 2.618], [11.435, 9.187, 8.844], [11.84, 5.618, 2.685], [8.312, 6.17, 0.722], [8.359, 11.747, 1.446], [9.428, 0.029, 5.311], [6.271, 4.282, 6.689], [7.632, 4.333, 11.508]]}}, "run_times": ["melt and quench on a learned NEP in LAMMPS, and an anneal on PET-MAD-S 1.6, 6 runs (100 atoms): 1,544 to 1,583 s each on 4 vCPUs (AMD EPYC).", "r²SCAN+rVV10 relaxation in VASP, 6 runs (100 atoms): 411 to 2,154 s each on 16 vCPUs (AMD EPYC).", "r²SCAN response to a field in VASP, 4 runs (100 atoms): 1,035 to 2,242 s each on 16 vCPUs (AMD EPYC).", "r²SCAN+rVV10 force constants in VASP, 4 runs (100 atoms): 276 to 727 s each on 16 vCPUs (AMD EPYC, Intel Xeon).", "r²SCAN+rVV10 elastic constants in VASP, 6 runs (100 atoms): 569 to 1,158 s each on 16 vCPUs (AMD EPYC, Intel Xeon).", "HSE06 levels in VASP, 4 runs (100 atoms): 128 to 219 s each on 16 vCPUs (AMD EPYC, Intel Xeon).", "r²SCAN optical spectrum in VASP, 4 runs (100 atoms): 382 to 724 s each on 16 vCPUs (AMD EPYC)."]}